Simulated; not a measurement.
{"formula": "FeAuO4", "space_group": "I4_1md", "property": "Bader charges", "method": {"name": "r²SCAN+U (U = 2.5 eV on Fe), with Bader's analysis of the density", "program": "our DFT code", "known_error": "In our tests on over 100 crystals, our DFT code's and VASP's mean charges of an element differed by 0.01 e in the median, and by about 0.3 e at most, in perchlorates, where our DFT code's match a calculation with all the electrons."}, "notes": ["Sites are numbered by element in the order of the structure's list, and are given only where an element's atoms differ by 0.05 e or more.", "A Bader charge is not an oxidation state: in a salt it's usually smaller, and in an alloy it also counts how the atoms share the space.", "Our own script averages the atoms' charges, and gives any maximum of the density on a bond between two like atoms of a non-metal or metalloid to those atoms.", "The values leave out spin–orbit coupling.", "The remaining notes are on the crystal's structure and ground state.", "In our tests on oxides, the gap in r²SCAN with a U missed measured ones by 0.5 eV on average, and was about as often too wide as too narrow.", "r²SCAN+U can choose the wrong magnetic order, or give one to a crystal that really has none."], "structure": {"cell": {"a": 6.439, "c": 6.305}, "sites": [["Fe", "4a", 0, 0, 0], ["Au", "4a", 0, 0, 0.4829], ["O", "8b", 0, 0.1903, 0.7416], ["O", "8b", 0, 0.1949, 0.2386]], "relaxed_in": "r²SCAN+U (U = 2.5 eV on Fe)", "starting_structure": "a calculated one from the Alexandria database"}, "values": {"mean_charges_e": {"Fe": 1.98, "Au": 1.75, "O": -0.93}, "charges_of_unlike_sites_e": {"O1": -0.88, "O2": -0.98}, "mean_basin_volumes_Å3": {"Fe": 7.5, "Au": 12.2, "O": 11.4}}, "ground_state": {"method": "r²SCAN+U", "program": "our DFT code", "energy_above_hull_meV_per_atom": 135, "magnetic_order": "antiferromagnetic"}, "notes_on_the_results": {"notes": ["The remaining notes are on the crystal's structure and ground state.", "The crystal's relaxation began in space group Fdd2 with 12 atoms in the primitive cell, and ended within 0.03 Å of the higher symmetry of space group I4_1md."]}, "run_times": {"this_property": ["Our DFT code, r²SCAN+U single point with Bader charges (12 atoms, 256 k-points, spin-polarised): 33 s on 16 vCPUs (AMD EPYC)."]}}